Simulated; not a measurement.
{"formula": "Li2MgGeS4", "space_group": "Pmn2_1", "property": "Bader charges", "method": {"name": "r²SCAN, with Bader's analysis of the density", "program": "our DFT code", "known_error": "In our tests on over 100 crystals, our DFT code's and VASP's mean charges of an element differed by 0.01 e in the median, and by about 0.3 e at most, in perchlorates, where our DFT code's match a calculation with all the electrons."}, "notes": ["A Bader charge is not an oxidation state: in a salt it's usually smaller, and in an alloy it also counts how the atoms share the space.", "Our own script averages the atoms' charges, and gives any maximum of the density on a bond between two like atoms of a non-metal or metalloid to those atoms.", "The remaining notes are on the crystal's structure and ground state.", "The gap in r²SCAN is typically 20 to 30% too narrow, by our tests."], "values": {"mean_charges_e": {"Li": 0.89, "Mg": 1.68, "Ge": 1.48, "S": -1.23}, "mean_basin_volumes_Å3": {"Li": 3.6, "Mg": 6.5, "Ge": 12.8, "S": 35.0}}, "structure": {"cell": {"a": 7.673, "b": 6.866, "c": 6.315}, "sites": [["Li", "4b", 0.2457, 0.1691, 0], ["Mg", "2a", 0, 0.3513, 0.4969], ["Ge", "2a", 0, 0.6706, 0.0027], ["S", "2a", 0, 0.3655, 0.8878], ["S", "2a", 0, 0.6807, 0.354], ["S", "4b", 0.2344, 0.8283, 0.8856]], "relaxed_in": "r²SCAN", "starting_structure": "a calculated one from the Alexandria database"}, "ground_state": {"method": "r²SCAN", "program": "our DFT code", "energy_above_hull_meV_per_atom": 0, "magnetic_order": "none"}, "run_times": {"this_property": ["Our DFT code, r²SCAN single point with Bader charges (16 atoms, 120 k-points): 42 s on 4 vCPUs (Intel Xeon)."]}}